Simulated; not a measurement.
{"formula": "Ti2Ni9Cu", "space_group": "P4/mmm", "property": "optical response and colour of a metal", "method": {"name": "r²SCAN", "program": "dft", "known_error": "In our tests on 21 metals, its reflectance near 633 nm missed the measured one by 4 percentage points in the median, but by 19 to 28 in copper, TiN and AuAl₂, and in an earlier test by 38 in VN."}, "notes": ["The spectrum is that of independent particles, without local fields or spin–orbit coupling. The free electrons' damping isn't calculated, but taken as 0.1 eV. The transitions between bands are smeared by 0.1 eV, and their lifetimes, which would smooth peaks and dips, are left out.", "A reflectance is a flat surface's at normal incidence, and the colour is that of its mirror reflection in daylight. They and ε are means over polarisations. The film is free-standing and has that mean ε, and the sunlight is AM1.5G. The sphere is far smaller than the wavelength, and a value for a range is a mean over photon energy. The dip is the lowest clear local minimum from 390 to 750 nm, and its place is only rough.", "These are the figures of the magnetic order that is given, and can change much with that order. The plasma energy and colour can be far off if the moments are false.", "The lowest plasmon is taken as the first energy at which ε₁ rises through zero with an ε₂ under 2, or under 5 if that zero is sharp. The strongest peak of energy loss can lie far higher. Over 8 eV ε₁ often grazes zero, so the plasmon can be many eV wide, and another zero could have counted. Its energy hasn't been tested against measurement.", "The remaining notes are on the crystal's structure and ground state.", "r²SCAN can give a metal moments that are too large, or that the real one lacks, and can choose the wrong order."], "caution": "The crystal's structure or ground state is in some doubt; see the notes after the results.", "structure": {"cell": {"a": 3.554, "c": 10.609}, "sites": [["Ti", "2g", 0, 0, 0.3281], ["Ni", "1c", 0.5, 0.5, 0], ["Ni", "2e", 0, 0.5, 0.5], ["Ni", "2h", 0.5, 0.5, 0.3327], ["Ni", "4i", 0, 0.5, 0.1632], ["Cu", "1a", 0, 0, 0]], "relaxed_in": "r²SCAN", "starting_structure": "a calculated one from the Alexandria database"}, "values": {"unscreened_plasma_energy_of_free_electrons_eV": 3.09, "least_unscreened_plasma_energy_over_polarisations_eV": 2.2, "polarisation_of_plasmon_and_onset": "across c", "lowest_plasmon_eV": 12.04, "interband_onset_eV": null, "reflectance_percent": {"450 nm": 66, "550 nm": 63, "633 nm": 66, "650 nm": 67}, "permittivity_at_633_nm": {"ε1": -8.2, "ε2": 33}, "dip_in_reflectance": {"wavelength_nm": 520, "reflectance_percent": 62}, "interband_ε2": {"0.5 eV": 47, "0.75 eV": 35, "1 eV": 40, "1.25 eV": 58, "1.5 eV": 61, "2 eV": 32, "3 eV": 18, "5 eV": 7.0}, "plasmonic_quality_−ε1/ε2_at_633_nm": 0.25, "colour_CIELAB": {"L*": 84, "a*": 2, "b*": -2, "C*": 3}, "sunlight_absorbed_by_an_opaque_piece_percent": 35, "daylight_through_a_10_nm_film_percent": 13, "width_of_hyperbolic_range_eV": 0.0, "absorption_of_a_small_sphere_in_water_um2_per_um3": {"400 to 700 nm": 9.5, "700 to 1350 nm": 2.3}, "mean_interband_ε2_from_800_to_2500_nm": 47}, "ground_state": {"method": "r²SCAN", "program": "dft", "energy_above_hull_meV_per_atom": 29, "magnetic_order": "ferromagnetic", "kind_of_order_is_decided_in_this_method": false}, "notes_on_the_results": {"notes": ["The free electrons' plasma energy is 3.09 eV (3.5 across c and 2.2 along c). The plasmon is given for light polarised across c, where the crystal conducts best. That polarisation's ε₁ first rises through zero at 0.64 eV, but with an ε₂ of 35 that is too damped to count as a plasmon. The lowest zero that is sharp, or has little loss, is the plasmon at 12.04 eV.", "Up to 8 eV, the mean ε₂ of the transitions between bands has a local peak of 63 at 1.4 eV. For light polarised across c, the ε₂ of the transitions between bands is already over 1 at 0.3 eV, the lowest energy that is looked at, so no onset is given. A clear window, in which it stays under 1 just above the plasmon, is looked for only where the plasmon lies under 5 eV.", "At 633 nm, depending on the polarisation, it reflects 65% across c and 69% along c, a contrast of 4 points.", "The absorption of a small sphere of it in water has no strong, clear peak between 0.5 and 5 eV, but rises to 75 μm² per μm³ by 5 eV. The sphere's plasmon needs ε₁ near −3.5 and a small ε₂.", "From 0.3 eV, the lowest energy that is looked at, to 0.63 eV, ε₁ is negative for one polarisation and positive for another, and that is the widest of several such stretches. But to count as hyperbolic it has to be larger in size than ε₂ in both, and no such range is 0.05 eV wide. Within that stretch it comes nearest at 0.48 eV, where ε is −29 + 60i across c and 27 + 52i along c.", "The remaining notes are on the crystal's structure and ground state.", "The magnetic order is undecided, since the lowest states are too close to rank with confidence."]}, "run_times": {"this_property": ["r²SCAN single point with independent-particle optics (12 atoms, 784 k-points, 196-point k-mesh for the optics, 205 bands, k·p interpolation between the k-points, spin-polarised): 77 s on 16 vCPUs (AMD EPYC)."]}}